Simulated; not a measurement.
{"formula": "Ca4SbNSe", "space_group": "Cmcm", "property": "band gap under pressure", "method": {"name": "r²SCAN+rVV10, from cells of slightly less and more volume with the shape and atoms relaxed, at 0 K", "program": "dft", "known_error": "In our tests of r²SCAN on nine mostly stiff crystals without moments, the gap's dE/d ln V was on average 1.0 eV from the measured one and its dE/dP 7 meV per GPa, though a soft crystal's error per GPa can be many times that."}, "notes": ["The slopes leave out spin–orbit coupling, which can change them.", "The remaining notes are on the crystal's structure and ground state.", "Without spin–orbit coupling, a narrow gap in r²SCAN+rVV10 of a compound of Sb, Te, Hg or Tl can be too wide as well as too narrow."], "structure": {"cell": {"a": 6.639, "b": 15.485, "c": 6.658}, "sites": [["Ca", "4c", 0, 0.0892, 0.25], ["Ca", "4c", 0, 0.4074, 0.25], ["Ca", "8d", 0.25, 0.25, 0], ["Sb", "4c", 0, 0.6064, 0.25], ["N", "4c", 0, 0.2472, 0.25], ["Se", "4c", 0, 0.8887, 0.25]], "relaxed_in": "r²SCAN+rVV10", "starting_structure": "a calculated one from the Alexandria database"}, "values": {"gap_slope_with_pressure_meV_per_GPa": -46.2, "gap_slope_with_log_volume_eV": 2.54, "least_direct_gap_slope_with_log_volume_eV": 2.17, "hydrostatic_bulk_modulus_GPa": 54.9}, "ground_state": {"method": "r²SCAN+rVV10", "program": "dft", "energy_above_hull_meV_per_atom": 83, "band_gap_eV": 1.09, "band_gap_with_spin_orbit_eV": 1.01, "magnetic_order": "none"}, "notes_on_the_results": {"notes": ["With 2% less and more volume (steps of 0.02 in ln V), and the shape and atoms relaxed, the pressure changes by +1.15 and −1.05 GPa, which is a bulk modulus of 54.9 GPa. Each 1% of volume changes a by 0.33%, b by 0.34% and c by 0.33%.", "The r²SCAN+rVV10 gap changes by −51 meV when squeezed and by +50 meV when stretched, so dE/d ln V is 2.54 eV and dE/dP is −46.2 meV per GPa.", "The least direct gap changes by −44 meV when squeezed and by +42 meV when stretched, so its dE/d ln V is 2.17 eV and its dE/dP is −39.5 meV per GPa."]}, "run_times": {"this_property": ["r²SCAN+rVV10 relaxation in a fixed cell, 6 runs (14 atoms, 120 k-points): from 10 s (2 steps) to 15 s (3 steps) on 16 vCPUs, summing to 67 s.", "r²SCAN+rVV10 single point with band energies, 3 runs (14 atoms, 36 k-points, bands at 52 k-points): 10 to 13 s each on 16 vCPUs (Intel Xeon), summing to 33 s.", "Together these used 27 vCPU-minutes."]}}